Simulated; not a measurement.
{"formula": "Y3PbC", "space_group": "Pm-3m", "property": "orbital make-up of the electronic states", "method": {"name": "r²SCAN, with Löwdin's projections of the states", "program": "our DFT code", "known_error": "In our tests on 61 crystals, our DFT code and VASP agreed within 0.05 eV on a centre and 1 point on a share nine times in ten, but another choice of orbitals often changes a share by 10 to 60% of itself, and typically moves a centre by 0.1 eV, or by 0.3 for an early metal's d and 0.7 for a metal's p."}, "notes": ["Our DFT code projects the states on free atoms' orbitals, made orthogonal by Löwdin's method, and our own script averages over energy, so counts and shares are approximate.", "A shell's centre is the mean energy of the middle 80% of its filled states, over all its element's atoms, and its marks are the means around their 10% and 90% points. Its count includes its share of the bonds, so a formally empty shell has one too.", "Energies are from the Fermi level, and states are counted down to −17 eV. A shell may have gaps between its marks, so its centre is a mean and needn't be a level. Weight in a distant band can pull a mark far out, and the centre too.", "Densities of states are of both spins, and are converged to about 5%, except beside narrow peaks and in dips. Those at the Fermi level are averaged over about 0.1 eV, so beside a steep edge they take in its tail.", "The rest of the states lies in shells that aren't named, such as most elements' outer s, or in no orbital, as between the atoms. Most metals' empty p shells aren't projected on, so their neighbours' counts and shares take in part of that weight.", "The d shell of Y is wide enough to take in part of the neighbours' states, so its weight in the filled states and at the Fermi level can be too high.", "These states are calculated without spin–orbit coupling, which would split Pb 6p."], "structure": {"cell": {"a": 4.908}, "sites": [["Y", "3c", 0, 0.5, 0.5], ["Pb", "1a", 0, 0, 0], ["C", "1b", 0.5, 0.5, 0.5]], "relaxed_in": "r²SCAN", "starting_structure": "a calculated one from the Materials Project"}, "values": {"filled_shells": {"Y 4d": {"electrons_per_atom": 2.0, "centre_eV": null, "lower_mark_eV": null, "upper_mark_eV": -0.5}, "Pb 6s": {"electrons_per_atom": 1.5, "centre_eV": -9.23, "lower_mark_eV": -9.5, "upper_mark_eV": -8.8}, "Pb 6p": {"electrons_per_atom": 3.2, "centre_eV": -2.55, "lower_mark_eV": -3.9, "upper_mark_eV": -1.9}, "C 2p": {"electrons_per_atom": 3.4, "centre_eV": -2.59, "lower_mark_eV": -4.0, "upper_mark_eV": -1.7}}, "states_at_the_fermi_level_per_eV_per_atom": 0.45, "mean_states_per_eV_per_atom_in_ranges_from_the_fermi_level": {"−1.5 to 0 eV": 0.19, "−0.3 to 0 eV": 0.38, "0 to 0.3 eV": 0.53, "0 to 1.5 eV": 0.92}, "shares_at_the_fermi_level_percent": {"Y 4d": 90, "C 2p": 3, "Pb 6p": 2, "Pb 6s": 1, "the rest": 5}, "states_at_the_fermi_level_per_eV_per_atom_of_its_element": {"Y 4d": 0.68, "Pb 6s": 0.013, "Pb 6p": 0.037, "C 2p": 0.06}}, "ground_state": {"method": "r²SCAN", "program": "our DFT code", "energy_above_hull_meV_per_atom": 0, "magnetic_order": "none"}, "notes_on_the_results": {"notes": ["Part of Y 4d lies far down, among the s bands, which pull its lower mark down to −7.5 eV, and can pull its centre too, which comes out at −2.57 eV, so neither is given as a value.", "Within 1.5 eV of the Fermi level the density of states, per eV and atom and averaged over about 0.1 eV, is highest (2.22) at +1.40 eV. Within 1.5 eV of the Fermi level it is lowest (0.048) at −0.95 eV."]}, "run_times": {"this_property": ["Our DFT code, r²SCAN single point with density of states (5 atoms, 7×7×7 k-mesh, 14×14×14 k-mesh for the density of states): 11 s on 4 vCPUs (AMD EPYC)."]}}